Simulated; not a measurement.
{"formula": "Ti2CoNi5", "space_group": "Pbam", "property": "magnetic ground state among collinear orders", "method": {"name": "r²SCAN", "program": "dft", "known_error": "On metals of V to Ni other than oxides and halides in our tests, it told rightly whether a magnet has a net moment or is an antiferromagnet in 82 of 96, made strong magnets' net moments 14% too large on average, and gave moments to 13 of 22 that have no magnetic order. Its competing phases and elements may have used any of our builds. Put on one zero, their energies agreed within 0.13 meV per atom in nine of ten, but about one magnetic run in fifty ended in another state."}, "notes": ["The moments are spins alone, and a site's is that within a sphere whose radius is about 0.4 of its atom's shortest bond.", "A label such as Ni1 counts that element's sites, in the structure's order.", "Moments that are too large can reverse the polarisation's sign, as they do in iron.", "r²SCAN puts the magnetic metals Cr, Fe and Co too low in energy beside many of their compounds, so one that has been made can seem unstable, most of all where that element is among its competing phases.", "In our tests r²SCAN made most magnetic metals' net moments too large, a few by over half. A weak moment can be several times too large, and even a large one may not be real."], "caution": "Some of these results are doubtful; see the notes after them.", "values": {"magnetic_order": "ferromagnetic", "kind_of_order_is_decided_in_this_method": true, "net_moment_μB_per_formula_unit": 0.68, "magnetisation_T": 0.087, "site_moments_μB": {"Ti": -0.17, "Co": 0.86, "Ni1": 0.1, "Ni2": 0.1, "Ni3": 0.07}, "spin_polarisation_at_fermi_level_percent": -86, "list_of_orders": [{"order": "parallel spins", "energy_meV_per_magnetic_atom": 0}, {"order": "spins opposed in none of the Co–Co pairs at 3.55 Å, none at 5.06 Å and half at 5.66 Å", "energy_meV_per_magnetic_atom": 12.3}, {"order": "spins opposed in none of the Co–Co pairs at 3.55 Å, none at 5.06 Å and all at 5.66 Å", "energy_meV_per_magnetic_atom": 23}, {"order": "spins opposed in half of the Co–Co pairs at 3.55 Å, none at 5.06 Å and none at 5.66 Å", "energy_meV_per_magnetic_atom": 28}, {"order": "spins opposed in all of the Co–Co pairs at 3.55 Å, none at 5.06 Å and none at 5.66 Å (0.6 μB on Co)", "energy_meV_per_magnetic_atom": 57}]}, "structure": {"cell": {"a": 5.061, "b": 10.125, "c": 3.549}, "sites": [["Ti", "4g", 0.2416, 0.1225, 0], ["Co", "2b", 0, 0, 0.5], ["Ni", "2d", 0, 0.5, 0.5], ["Ni", "4g", 0.245, 0.3742, 0], ["Ni", "4h", 0.0077, 0.7497, 0.5]], "relaxed_in": "r²SCAN", "starting_structure": "a calculated one from the Alexandria database"}, "ground_state": {"method": "r²SCAN", "program": "dft", "energy_above_hull_meV_per_atom": 25}, "notes_on_the_results": {"notes": ["By their coarse meshes of k-points, the list's energies can be several meV off.", "The polarisation is averaged over about 0.1 eV, and is negative since it favours the minority spin.", "This is the lowest state found from ten collinear starts. The list's distances and energies, per Co, are from rougher runs with fewer k-points, on the structure relaxed from parallel spins. With the full k-points, and relaxed only where that promised a gain, the best other state of short period (spins opposed in none of the pairs at 3.55 Å, none at 5.06 Å and all at 5.66 Å) lies 24 meV per Co higher. An order that turns over less often, as with two layers up and two down, or unevenly, as with one spin in four, lies closer to parallel spins, at +12.6 meV per Co with the full k-points, but isn't counted as the best other state. The list leaves out further states, from +34 up."]}}